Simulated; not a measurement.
{"formula": "BN", "space_group": "P6_3/mmc", "property": "pair of antisites", "of": {"defect": "B and N on each other's sites", "charge": 0}, "method": {"name": "r²SCAN+rVV10 supercell, relaxed in a fixed cell", "program": "dft", "known_error": "It wasn't checked against measurement; in our tests larger cells changed it by up to 0.52 eV, and may change it by more where the two atoms aren't neighbours or leave their sites."}, "notes": ["Two nearby atoms of unlike elements, from among B and N, were exchanged in a supercell of 96 atoms that repeats every 10.0 Å, and all atoms were relaxed in the fixed cell.", "Only the neutral defect was calculated, though in a crystal with a gap a charged one may cost less.", "The remaining notes are on the crystal's structure and ground state.", "A crystal with this formula and space group has been made, but this one began from another, predicted structure, and needn't have the same arrangement of atoms.", "The gap in r²SCAN+rVV10 is typically 20 to 30% too narrow, by our tests."], "caution": "Some of these results are doubtful; see the notes after them.", "values": {"energy_to_exchange_two_nearby_atoms_eV": 8.06}, "structure": {"cell": {"a": 2.5, "c": 6.587}, "sites": [["B", "2b", 0, 0, 0.25], ["N", "2c", "1/3", "2/3", 0.25]], "relaxed_in": "r²SCAN+rVV10", "starting_structure": "a calculated one from the Alexandria database"}, "ground_state": {"method": "r²SCAN+rVV10", "program": "dft", "energy_above_hull_meV_per_atom": 0, "magnetic_order": "none"}, "notes_on_the_results": {"notes": ["The pair is B–N (1.44 Å), whose exchange takes 8.06 eV.", "The mean distance to the atoms that were nearest to each site goes from 1.44 to 1.40 Å with N on B's site (2 N and 1 B) and from 1.44 to 1.52 Å with B on N's site (1 N and 2 B, which end at 1.37 to 1.59 Å).", "The crystal's gap in r²SCAN+rVV10 is 4.11 eV, and the swap leaves 4.0 electrons in it, about 0.7 eV above the valence band. Its empty levels lie down to about 0.3 eV under the conduction band.", "A learned potential (PET-OMat) gave DFT its first guess, and found no other low minimum by pushing the atoms around this pair, leaving aside any in which it goes back. The relaxation kept any symmetry that the pair has, which may be all that stops its atoms from going back."]}, "run_times": {"this_property": ["The learned potential PET-OMat, relaxations of a supercell with an antisite pair (96 atoms, 1 defect position): 54 s on 16 vCPUs (AMD EPYC).", "r²SCAN+rVV10 relaxation in a fixed cell, 2 runs (96 atoms, 9 k-points): 14 s (6 steps) and 35 s (5 steps) on 16 vCPUs.", "r²SCAN+rVV10 single point, 3 runs (96 atoms): from 14 s to 43 s (both of those: 9 k-points, spin-polarised) on 16 vCPUs, summing to 98 s.", "r²SCAN+rVV10 single point, 2 runs (4 atoms): 6 s (216 k-points) and 8 s (432 k-points) on 4 vCPUs (Intel Xeon).", "Together these used 55 vCPU-minutes.", "Its runs, timed or not, include those on the perfect crystal."]}}